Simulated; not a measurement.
{"formula": "C9H12N4S", "space_group": "P-1", "property": "refractive index and optical absorption", "method": {"name": "r²SCAN+rVV10 by independent particles, moved to HSE06's gap, without excitons, local fields, phonons or spin–orbit coupling", "program": "dft", "known_error": "In our tests on three crystals of molecules or rare-gas atoms the refractive index was 6 to 9% too high, partly because their relaxed cells are denser than the measured ones."}, "notes": ["Local fields, which are strong in a molecule or a molecular ion, would lower the index most along its bonds, and can halve the birefringence.", "The onsets rest on HSE06's gap, which is too narrow in such crystals, and leave out excitons, which lower a real edge and so take back much of that error, or reverse it. In our two tests, that gap lay 0.3 and 0.4 eV above the measured edge of absorption.", "The remaining notes are on the crystal's structure and ground state.", "In a crystal of molecules, the gap in r²SCAN+rVV10 was typically 35 to 45% narrower than by G₀W₀ in our tests."], "values": {"refractive_index_at_long_wavelengths": 1.9, "electronic_permittivity": 3.6, "refractive_index_at_589_nm": 2.0, "refractive_index_at_589_nm_by_polarisation": {"at 19° from a": 1.6, "at 43° from c": 1.99, "at 47° from b": 2.33}, "birefringence_at_long_wavelengths": 0.566, "birefringence_at_589_nm": 0.728, "abbe_number": 9.9, "onset_of_direct_absorption_at_1_per_μm_eV": 3.22, "onset_above_band_gap_eV": 0.03, "onset_of_direct_absorption_at_10_per_μm_eV": 3.41, "direct_absorption_at_589_nm_per_μm": 0, "efficiency_of_an_ideal_solar_cell_0.5_μm_thick_by_direct_absorption_percent": 2.5}, "structure": {"cell": {"a": 7.203, "b": 7.361, "c": 9.517, "alpha": 96.87, "beta": 108.99, "gamma": 95.27}, "sites": [["C", "2i", 0.1623, 0.3497, 0.0593], ["C", "2i", 0.1804, 0.0787, 0.8897], ["C", "2i", 0.2087, 0.1629, 0.0364], ["C", "2i", 0.2278, 0.902, 0.8667], ["C", "2i", 0.246, 0.4814, 0.4456], ["C", "2i", 0.2735, 0.1814, 0.5302], ["C", "2i", 0.2957, 0.8125, 0.9906], ["C", "2i", 0.3133, 0.9025, 0.1322], ["C", "2i", 0.3197, 0.4702, 0.7115], ["H", "2i", 0.1063, 0.4116, 0.9584], ["H", "2i", 0.1177, 0.1521, 0.7967], ["H", "2i", 0.1273, 0.1213, 0.4501], ["H", "2i", 0.1773, 0.4824, 0.7279], ["H", "2i", 0.2101, 0.8345, 0.7542], ["H", "2i", 0.2632, 0.2473, 0.2993], ["H", "2i", 0.2931, 0.1286, 0.6351], ["H", "2i", 0.3315, 0.6731, 0.9785], ["H", "2i", 0.3544, 0.8327, 0.2299], ["H", "2i", 0.3888, 0.138, 0.4873], ["H", "2i", 0.4031, 0.6076, 0.7323], ["H", "2i", 0.4034, 0.386, 0.7896], ["N", "2i", 0.1703, 0.4526, 0.1821], ["N", "2i", 0.2271, 0.38, 0.3098], ["N", "2i", 0.2742, 0.0746, 0.156], ["N", "2i", 0.2891, 0.3825, 0.5595], ["S", "2i", 0.2187, 0.7066, 0.4663]], "relaxed_in": "r²SCAN+rVV10", "starting_structure": "a measured one from the Crystallography Open Database"}, "ground_state": {"method": "r²SCAN+rVV10", "program": "dft", "energy_above_hull_meV_per_atom": 228, "magnetic_order": "none"}, "notes_on_the_results": {"notes": ["Every transition is moved up by 0.86 eV, which makes the least direct gap 3.21 eV, as in HSE06. That is also its band gap, to within 0.02 eV.", "The transition across r²SCAN+rVV10's least direct gap, at Γ, is weak: its Kane energy 2|p|²/m is 0.02 eV, as a mean over polarisations. That is summed over the 2 transitions within about 0.03 eV of the lowest. The first transition at that point whose mean Kane energy is 1 eV or more lies 0.50 eV higher.", "Some polarisation reaches 1 per μm at 3.21 eV, and at 3.56 eV all of them do, a spread of 0.35 eV. The first polarisation lies at 49° from c and the last nearly perpendicular to the bc plane, 79° apart. In between, the strongest absorption falls back to 0.43 per μm, at 3.35 eV.", "Up to 10 eV, the mean ε₂, smoothed by 0.1 eV, has 5 peaks, of which the lowest in energy and the most prominent are 4.7 at 3.5 eV, 3.2 at 4.2 eV, 3.7 at 5.5 eV and 2.7 at 6.7 eV.", "Sunlight (AM1.5G) offers 1.1 mA/cm² above the band gap of 3.19 eV, of which a film 500 nm thick on a mirror, with no reflection at its front, absorbs 0.9. With only the radiative loss of a perfect absorber with that gap, a film's efficiency would be 2.5%."]}, "run_times": {"this_property": ["HSE06 single point with band energies (52 atoms, 24 k-points, bands at 4 k-points): 27 s on 32 vCPUs (AMD EPYC).", "r²SCAN+rVV10 single point with independent-particle optics (52 atoms, 45 k-points, 193 bands, k·p interpolation between the k-points): 36 s on 16 vCPUs (AMD EPYC).", "r²SCAN+rVV10 single point with independent-particle optics (52 atoms, 45 k-points, 1 k-point for the optics, 66 empty bands): 28 s on 16 vCPUs (AMD EPYC).", "Together these used 31 vCPU-minutes."]}}